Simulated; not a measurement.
{"formula": "Ni3RhSe6", "space_group": "R3", "property": "Bader charges", "method": {"name": "r²SCAN, with Bader's analysis of the density", "program": "our DFT code", "known_error": "In our tests on over 100 crystals, our DFT code's and VASP's mean charges of an element differed by 0.01 e in the median, and by about 0.3 e at most, in perchlorates, where our DFT code's match a calculation with all the electrons."}, "notes": ["Sites are numbered by element in the order of the structure's list, and are given only where an element's atoms differ by 0.05 e or more.", "A Bader charge is not an oxidation state: in a salt it's usually smaller, and in an alloy it also counts how the atoms share the space.", "Our own script averages the atoms' charges, and gives any maximum of the density on a bond between two like atoms of a non-metal or metalloid to those atoms.", "Electrons between the atoms, as in an electride, count as an atom's unless the density has a maximum there.", "The remaining notes are on the crystal's structure and ground state.", "Without a U, r²SCAN can turn an insulating sulfide or selenide with moments into a metal, as r²SCAN did GaV₄S₈ in our tests, though most such metals had no gap in HSE06 either.", "r²SCAN can give a metal moments that are too large, or that the real one lacks, and can choose the wrong order."], "structure": {"cell": {"a": 6.196, "c": 16.139}, "sites": [["Ni", "3a", 0, 0, 0], ["Ni", "3a", 0, 0, 0.1962], ["Ni", "3a", 0, 0, 0.5009], ["Rh", "3a", 0, 0, 0.697], ["Se", "9b", 0.0052, 0.6957, 0.5962], ["Se", "9b", 0.0091, 0.3088, 0.0984]], "relaxed_in": "r²SCAN", "starting_structure": "a calculated one from the Alexandria database"}, "values": {"mean_charges_e": {"Ni": 0.53, "Rh": 0.32, "Se": -0.32}, "charges_of_unlike_sites_e": {"Ni1": 0.54, "Ni2": 0.56, "Ni3": 0.5}, "mean_basin_volumes_Å3": {"Ni": 10.9, "Rh": 15.5, "Se": 21.8}}, "ground_state": {"method": "r²SCAN", "program": "our DFT code", "energy_above_hull_meV_per_atom": 62, "magnetic_order": "antiferromagnetic"}, "run_times": {"this_property": ["Our DFT code, r²SCAN single point with Bader charges (20 atoms, 256 k-points, spin-polarised): 1.9 min on 16 vCPUs (AMD EPYC)."]}}